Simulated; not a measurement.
{"formula": "Ca2CuGe3", "space_group": "Fmmm", "property": "electric field gradients and quadrupole couplings", "method": {"name": "r²SCAN", "program": "dft", "known_error": "In our tests on 74 crystals, 83 quadrupole couplings of various elements lay typically 10% from the measured ones, and within 25% four times in five, though small ones can be far off."}, "notes": ["The gradients are for atoms at rest. Vzz is the tensor's principal value of largest size. A coupling is the size of eQVzz/h, for the isotope's tabulated quadrupole moment Q (Stone, IAEA, INDC(NDS)-0833, 2021). A site's number counts its element's sites in the structure's order."], "caution": "Some of these results are doubtful; see the notes after them.", "values": {"sites": {"Ca1": {"Vzz_1e21_V_per_m2": -0.28, "asymmetry": 0.09, "isotope": "43Ca", "quadrupole_coupling_size_MHz": 0.279, "highest_NQR_line_MHz": 0.06}, "Ca2": {"Vzz_1e21_V_per_m2": 0.31, "asymmetry": 0.02, "isotope": "43Ca", "quadrupole_coupling_size_MHz": 0.304, "highest_NQR_line_MHz": 0.065}, "Cu": {"Vzz_1e21_V_per_m2": 3.8, "asymmetry": 0.02, "Vzz_axis": "along b", "isotope": "63Cu", "quadrupole_coupling_size_MHz": 20.2, "highest_NQR_line_MHz": 10.1}, "Ge1": {"Vzz_1e21_V_per_m2": 7.24, "asymmetry": 0.2, "isotope": "73Ge", "quadrupole_coupling_size_MHz": 34.3, "highest_NQR_line_MHz": 5.7}, "Ge2": {"Vzz_1e21_V_per_m2": 6.29, "asymmetry": 0.29, "isotope": "73Ge", "quadrupole_coupling_size_MHz": 29.8, "highest_NQR_line_MHz": 4.93}}}, "structure": {"cell": {"a": 8.259, "b": 8.705, "c": 14.318}, "sites": [["Ca", "8f", 0.25, 0.25, 0.25], ["Ca", "8h", 0, 0.2443, 0], ["Cu", "8i", 0, 0, 0.3332], ["Ge", "8i", 0, 0, 0.1706], ["Ge", "16n", 0.2428, 0, 0.415]], "relaxed_in": "r²SCAN", "starting_structure": "a calculated one from the Open Quantum Materials Database"}, "ground_state": {"method": "r²SCAN", "program": "dft", "energy_above_hull_meV_per_atom": 0, "magnetic_order": "none"}, "notes_on_the_results": {"notes": ["By Löwdin's projections, Cu's d orbitals hold 9.73 electrons, and dxy + dx²−y² − (dxz + dyz)/2 − dz² is −0.07, with z along the axis of Vzz. These counts move charge from anions to cations, so they compare only between sites with like neighbours, and to about 0.03 electron. A positive imbalance makes Vzz more positive, but uneven p orbitals, which aren't counted, often outweigh it.", "At Ca1, Ca2, Ge1 and Ge2, a coarser mesh of k-points may change the gradient by up to a quarter, or by 0.04 × 10²¹ V/m² where it is small."]}, "run_times": {"this_property": ["r²SCAN single point with electric field gradients, 2 runs (12 atoms): 10 s (360 k-points) and 24 s (864 k-points) on 16 vCPUs (AMD EPYC).", "r²SCAN single point (12 atoms, 360 k-points): 16 s on 16 vCPUs (AMD EPYC).", "Together these used 13 vCPU-minutes."]}}